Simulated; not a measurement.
{"formula": "GeS", "space_group": "Cmcm", "property": "lattice thermal conductivity", "of": {"temperature_K": 300}, "method": {"name": "harmonic phonons by finite displacements in r²SCAN+rVV10", "program": "Our DFT code for the forces and phonopy 4.13 for the interpolation, with our own scripts for the force constants and sums", "known_error": "In our tests of r²SCAN, 11 of 136 crystals with a measured structure had an imaginary mode, and in 7 crystals whose lowest mode was at 20i to 73i cm⁻¹, VASP's lay within 9 cm⁻¹ of it."}, "caution": "Some of these results are doubtful; see the notes after them.", "structure": {"cell": {"a": 3.854, "b": 10.839, "c": 3.841}, "sites": [["Ge", "4c", 0, 0.1351, 0.25], ["S", "4c", 0, 0.3523, 0.25]], "relaxed_in": "r²SCAN+rVV10", "starting_structure": "a calculated one from the Alexandria database"}, "values": {"conductivity_W_per_m_K": null}, "ground_state": {"method": "r²SCAN+rVV10", "program": "our DFT code", "energy_above_hull_meV_per_atom": 88, "magnetic_order": "none"}, "notes_on_the_results": {"notes": ["No conductivity was calculated, since the Boltzmann equation needs every phonon to be real.", "There are imaginary modes at 7 of the 12 wavevectors that were calculated. The lowest calculated mode is 156i cm⁻¹ at Γ. It has 69% of its kinetic energy on S and 31% on Ge, and moves the atoms mostly along c. S moves furthest. So the crystal would distort at 0 K, unless zero-point motion prevents it. Heat can make such a structure stable, which harmonic phonons can't show.", "The remaining notes are on the crystal's structure and ground state.", "Another structure of this formula, a measured one (COD 2107064) in space group Pnma, lies 68 meV per atom below the crystal.", "At its size, the gap in r²SCAN+rVV10 is typically 20 to 40% too narrow, by our tests, and can be under half the real one."]}, "run_times": {"this_property": ["Our DFT code, r²SCAN+rVV10 single point (4 atoms, 768 k-points): 12 s on 4 vCPUs (Intel Xeon).", "Our DFT code, r²SCAN+rVV10 single point, 42 runs: from 7 s (4 atoms, 768 k-points) to 42 s (16 atoms, 192 k-points) on 16 vCPUs, summing to 18 min.", "Our DFT code, r²SCAN DFPT permittivity and Born charges with their ground state (4 atoms, 256 k-points, 3,456-point k-mesh for the density and further k-points of its own for the field's response): 3.6 min on 4 vCPUs (Intel Xeon).", "phonopy, phonon spectrum and thermal properties from given force constants (4 atoms): 2 s on 4 vCPUs (AMD EPYC).", "phonopy, phonon density of states from given force constants (4 atoms): 2 s on 4 vCPUs (AMD EPYC).", "Together these used 5.1 vCPU-hours."]}}